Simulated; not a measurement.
{"pair": "Ni–Rb", "atomic_numbers": [28, 37], "series": ["Short-range repulsion between Ni and another atom", "Short-range repulsion between Rb and another atom"], "about": "The energy of two neutral atoms as they're pushed together, over that of the separate atoms in the same method. It sets how an ion scatters and slows in plasma etching, sputtering and implantation. Each value is that of the lowest electronic state found with the nuclei at rest. A real collision can be too fast to stay in that state, and can eject electrons, and in a solid the neighbours change the last few eV.", "method": "All-electron calculations in PySCF, spin-unrestricted, with scalar relativity (spin-free X2C), Gaussian nuclei, density fitting and no spin–orbit coupling. The basis is Dyall's uncontracted all-electron triple-zeta one, to which we added even-tempered diffuse functions, and d and f functions in its gaps. It has no counterpoise correction. Of the functionals, r²SCAN is the main one, and only ωB97M-V has a term for dispersion.", "search": "At each distance r²SCAN searched the spins and the numbers of filled σ, π, δ and φ orbitals, in the like double-zeta basis, with real orbitals and the symmetry C2v. It moved one electron at a time, tried the neighbouring distances' configurations and orbitals, and tried opposite spins on the two atoms. The other methods ranked up to twelve of its configurations within 2 eV of its lowest, in that basis. Its own lowest few and each of theirs were then run in the triple-zeta basis, where each method gives its lowest. They all start from r²SCAN's orbitals, so they can miss a state that it puts higher or lacks, as where Hartree–Fock would part the two spins further, or slide into another of the same symmetry. No solution's stability was tested, so one may be a saddle point, and too high. For each free atom, up to eight within 2 eV were run in every method. A d-block atom was also run from every high-spin filling of its s and d orbitals, and of their hybrids. Under about 100 eV, Hartree–Fock then made a like search of its own for the pair, and gives the lower of its two results. MP2 and CCSD(T) weren't run on that search's states.", "correlated_methods": "CCSD(T) is unrestricted MP2 in the triple-zeta basis, plus the difference between CCSD(T) and MP2 in the double-zeta one, without its highest empty orbitals. For the pair it's the lowest over the configurations that are lowest in r²SCAN, ωB97M-V or MP2. A run with an amplitude over 0.6 has broken down, and isn't counted, for the pair or for an atom. CCSD(T) also needs the same Hartree–Fock determinant in both bases. So under 100 eV it isn't given where a jump in the difference between their MP2 correlation energies suggests otherwise, as at about 0.2% of points. MP2 and CCSD(T) correlate the outer 19 of the 65 electrons, and are given only at distances where a gap still lies between those and the rest. In MP2 tests of four heavy pairs that freeze shallow shells, that raised the repulsion by up to 4% at 20 to 110 eV, and by up to 16% at a few eV.", "formulas": "ZBL, Kr–C and Molière aren't calculations of this pair. They're the general screened Coulomb formulas that simulators of sputtering and implantation use, with the last two on Firsov's screening length, as in SDTrimSP's manual (Mutzke et al., report IPP 2019-02).", "numerical_checks": "A sample of 89 pairs was searched again, about twice as widely. Atoms with open d shells are the hardest to search, and there is one such atom in 39 of those pairs, and two in 14. Of the sample's 1845 distances, the second search was over 0.05 eV lower at 5 (at worst by 0.08 eV, for Mg–La at 2.2 Å, or 4% of its energy of 2.11 eV), and the first at 4 (at worst by 0.12 eV, for Br–Zr at 2 Å, or 7.1% of its energy of -1.67 eV). At 24 test geometries of 12 pairs, a much finer grid, exact integrals on the same density, and dropping fewer nearly dependent functions each moved r²SCAN's repulsion by at most 0.004 eV, and at most 0.7%.", "lab_check": "This sort of pair hasn't been checked against measurements, which we have only for pairs of noble gases. Pairs of noble gases missed our check against 26 curves of 14 pairs, which were fitted to the scattering of fast beams between 1954 and 1974, and mostly come from one review (Leonas, Sov. Phys. Usp. 15, 266 (1973)). At the middles of those curves, from 0.4 to 78 eV, r²SCAN's closest approach is off by a mean 5.4% (the mark was 5%, the signed mean is +3.7% and the worst 13%), CCSD(T)'s by 5.4% and the ZBL formula's by 9.7%. In its changes between pairs, of a mean 0.61 Å, r²SCAN is off by 21% (the mark was a third), with the right sign in 219 of the 222 over 0.1 Å.", "doubts": ["Some of these results are doubtful; see the notes after them."], "free_atoms_in_r²SCAN": {"Ni": {"spin": 2, "highest_filled_level_eV": -5.01}, "Rb": {"spin": 1, "highest_filled_level_eV": -2.49}}, "energies_eV": [{"distance_Å": 0.25, "r²SCAN": 10542.1, "LDA": 10519.9, "PBE0": 10536.0, "ωB97M-V": 10541.8, "Hartree–Fock": 10548.0, "ZBL": 10728.2, "Kr–C": 10563.9, "Molière": 10581.3}, {"distance_Å": 0.3, "r²SCAN": 6933.6, "LDA": 6915.7, "PBE0": 6929.0, "ωB97M-V": 6933.8, "Hartree–Fock": 6940.8, "ZBL": 6947.9, "Kr–C": 6888.7, "Molière": 7148.5}, {"distance_Å": 0.35, "r²SCAN": 4587.6, "LDA": 4574.3, "PBE0": 4584.2, "ωB97M-V": 4588.1, "Hartree–Fock": 4591.5, "MP2": 4590.6, "CCSD(T)": 4590.1, "ZBL": 4697.3, "Kr–C": 4678.2, "Molière": 5053.8}, {"distance_Å": 0.4, "r²SCAN": 3173.2, "LDA": 3163.0, "PBE0": 3171.1, "ωB97M-V": 3174.5, "Hartree–Fock": 3176.6, "MP2": 3176.0, "CCSD(T)": 3175.7, "ZBL": 3284.2, "Kr–C": 3277.1, "Molière": 3688.9}, {"distance_Å": 0.45, "r²SCAN": 2280.4, "LDA": 2270.8, "PBE0": 2279.5, "ωB97M-V": 2282.1, "Hartree–Fock": 2288.8, "MP2": 2284.0, "CCSD(T)": 2284.6, "ZBL": 2359.1, "Kr–C": 2353.5, "Molière": 2755.3}, {"distance_Å": 0.5, "r²SCAN": 1664.6, "LDA": 1655.8, "PBE0": 1663.5, "ωB97M-V": 1665.8, "Hartree–Fock": 1671.7, "MP2": 1667.6, "CCSD(T)": 1667.8, "ZBL": 1732.4, "Kr–C": 1725.4, "Molière": 2093.3}, {"distance_Å": 0.6, "r²SCAN": 932.5, "LDA": 926.4, "PBE0": 931.6, "ωB97M-V": 933.5, "Hartree–Fock": 936.5, "MP2": 934.4, "CCSD(T)": 934.3, "ZBL": 983.9, "Kr–C": 974.8, "Molière": 1252.3}, {"distance_Å": 0.7, "r²SCAN": 537.0, "LDA": 532.0, "PBE0": 536.9, "ωB97M-V": 538.3, "Hartree–Fock": 543.4, "MP2": 539.0, "CCSD(T)": 539.9, "ZBL": 588.8, "Kr–C": 580.1, "Molière": 774.3}, {"distance_Å": 0.8, "r²SCAN": 300.7, "LDA": 297.0, "PBE0": 300.7, "ωB97M-V": 301.8, "Hartree–Fock": 305.4, "MP2": 300.0, "CCSD(T)": 300.9, "ZBL": 366.3, "Kr–C": 358.9, "Molière": 489.5}, {"distance_Å": 0.9, "r²SCAN": 174.5, "LDA": 171.5, "PBE0": 174.6, "ωB97M-V": 175.5, "Hartree–Fock": 179.3, "MP2": 173.5, "CCSD(T)": 174.6, "ZBL": 234.8, "Kr–C": 228.7, "Molière": 314.6}, {"distance_Å": 1.0, "r²SCAN": 104.9, "LDA": 102.3, "PBE0": 105.2, "ωB97M-V": 105.9, "Hartree–Fock": 110.1, "MP2": 103.8, "CCSD(T)": 105.1, "ZBL": 154.3, "Kr–C": 149.0, "Molière": 204.8}, {"distance_Å": 1.1, "r²SCAN": 64.52, "LDA": 62.19, "PBE0": 64.84, "ωB97M-V": 65.44, "Hartree–Fock": 70.17, "MP2": 63.32, "CCSD(T)": 64.84, "ZBL": 103.6, "Kr–C": 98.76, "Molière": 134.7}, {"distance_Å": 1.2, "r²SCAN": 39.93, "LDA": 37.75, "PBE0": 40.32, "ωB97M-V": 40.84, "Hartree–Fock": 46.03, "MP2": 38.58, "CCSD(T)": 40.38, "ZBL": 70.8, "Kr–C": 66.33, "Molière": 89.29}, {"distance_Å": 1.3, "r²SCAN": 24.52, "LDA": 22.45, "PBE0": 24.95, "ωB97M-V": 25.42, "Hartree–Fock": 30.94, "MP2": 23.01, "CCSD(T)": 25.04, "ZBL": 49.22, "Kr–C": 45.02, "Molière": 59.62}, {"distance_Å": 1.4, "r²SCAN": 14.77, "LDA": 12.81, "PBE0": 15.25, "ωB97M-V": 15.65, "Hartree–Fock": 21.39, "MP2": 13.12, "CCSD(T)": 15.33, "ZBL": 34.75, "Kr–C": 30.81, "Molière": 40.04}, {"distance_Å": 1.5, "r²SCAN": 8.664, "LDA": 6.8, "PBE0": 9.171, "ωB97M-V": 9.522, "Hartree–Fock": 15.39, "MP2": 6.935, "CCSD(T)": 9.234, "ZBL": 24.88, "Kr–C": 21.22, "Molière": 27.03}, {"distance_Å": 1.6, "r²SCAN": 4.903, "LDA": 3.121, "PBE0": 5.429, "ωB97M-V": 5.729, "Hartree–Fock": 11.64, "MP2": 3.493, "CCSD(T)": 5.589, "ZBL": 18.05, "Kr–C": 14.7, "Molière": 18.33}, {"distance_Å": 1.8, "r²SCAN": 1.32, "LDA": -0.327, "PBE0": 1.856, "ωB97M-V": 2.071, "Hartree–Fock": 6.953, "MP2": 2.525, "CCSD(T)": 2.204, "ZBL": 9.834, "Kr–C": 7.152, "Molière": 8.527}, {"distance_Å": 2.0, "r²SCAN": 0.148, "LDA": -1.362, "PBE0": 0.628, "ωB97M-V": 0.777, "Hartree–Fock": 4.593, "MP2": 0.911, "CCSD(T)": 0.761, "ZBL": 5.572, "Kr–C": 3.527, "Molière": 4.015}, {"distance_Å": 2.2, "r²SCAN": -0.419, "LDA": -1.578, "PBE0": -0.267, "ωB97M-V": -0.183, "Hartree–Fock": 3.297, "MP2": -0.207, "CCSD(T)": -0.109, "ZBL": 3.258, "Kr–C": 1.758, "Molière": 1.91}, {"distance_Å": 2.4, "r²SCAN": -0.991, "LDA": -1.79, "PBE0": -0.876, "ωB97M-V": -0.829, "Hartree–Fock": 2.489, "MP2": -0.819, "CCSD(T)": -0.728, "ZBL": 1.953, "Kr–C": 0.884, "Molière": 0.916}], "closest_approach": {"about": "The turning point of a head-on collision with that energy in the centre-of-mass frame, by interpolating each method's energies.", "values": [{"energy_eV": 1, "distance_Å": {"r²SCAN": 1.839, "LDA": 1.695, "PBE0": 1.928, "ωB97M-V": 1.959, "MP2": 1.987, "CCSD(T)": 1.958, "ZBL": 2.674, "Kr–C": 2.364, "Molière": 2.376}, "formulas'_errors_in_%_of_r²SCAN's_distance": {"ZBL": 45.4, "Kr–C": 28.6, "Molière": 29.2}, "of_the_methods_but_Hartree–Fock": {"spread_in_%_of_r²SCAN's_distance": 15.9, "against_ZBL": "all stop the atoms closer together"}}, {"energy_eV": 3, "distance_Å": {"r²SCAN": 1.68, "LDA": 1.604, "PBE0": 1.71, "ωB97M-V": 1.726, "Hartree–Fock": 2.264, "MP2": 1.683, "CCSD(T)": 1.734, "ZBL": 2.232, "Kr–C": 2.046, "Molière": 2.078}, "formulas'_errors_in_%_of_r²SCAN's_distance": {"ZBL": 32.8, "Kr–C": 21.8, "Molière": 23.7}, "of_the_methods_but_Hartree–Fock": {"spread_in_%_of_r²SCAN's_distance": 7.7, "against_ZBL": "all stop the atoms closer together"}}, {"energy_eV": 10, "distance_Å": {"r²SCAN": 1.474, "LDA": 1.441, "PBE0": 1.483, "ωB97M-V": 1.49, "Hartree–Fock": 1.656, "MP2": 1.444, "CCSD(T)": 1.484, "ZBL": 1.794, "Kr–C": 1.706, "Molière": 1.758}, "formulas'_errors_in_%_of_r²SCAN's_distance": {"ZBL": 21.8, "Kr–C": 15.8, "Molière": 19.3}, "of_the_methods_but_Hartree–Fock": {"spread_in_%_of_r²SCAN's_distance": 3.3, "against_ZBL": "all stop the atoms closer together"}}, {"energy_eV": 30, "distance_Å": {"r²SCAN": 1.259, "LDA": 1.245, "PBE0": 1.262, "ωB97M-V": 1.265, "Hartree–Fock": 1.308, "MP2": 1.249, "CCSD(T)": 1.262, "ZBL": 1.444, "Kr–C": 1.407, "Molière": 1.473}, "formulas'_errors_in_%_of_r²SCAN's_distance": {"ZBL": 14.7, "Kr–C": 11.8, "Molière": 17.0}, "of_the_methods_but_Hartree–Fock": {"spread_in_%_of_r²SCAN's_distance": 1.6, "against_ZBL": "all stop the atoms closer together"}}, {"energy_eV": 100, "distance_Å": {"r²SCAN": 1.01, "LDA": 1.005, "PBE0": 1.01, "ωB97M-V": 1.012, "Hartree–Fock": 1.021, "MP2": 1.007, "CCSD(T)": 1.01, "ZBL": 1.109, "Kr–C": 1.097, "Molière": 1.172}, "formulas'_errors_in_%_of_r²SCAN's_distance": {"ZBL": 9.8, "Kr–C": 8.6, "Molière": 16.1}, "of_the_methods_but_Hartree–Fock": {"spread_in_%_of_r²SCAN's_distance": 0.7, "against_ZBL": "all stop the atoms closer together"}}, {"energy_eV": 300, "distance_Å": {"r²SCAN": 0.8, "LDA": 0.798, "PBE0": 0.8, "ωB97M-V": 0.801, "Hartree–Fock": 0.803, "MP2": 0.8, "CCSD(T)": 0.801, "ZBL": 0.844, "Kr–C": 0.839, "Molière": 0.911}, "formulas'_errors_in_%_of_r²SCAN's_distance": {"ZBL": 5.5, "Kr–C": 4.8, "Molière": 13.8}, "of_the_methods_but_Hartree–Fock": {"spread_in_%_of_r²SCAN's_distance": 0.4, "against_ZBL": "all stop the atoms closer together"}}, {"energy_eV": 1000, "distance_Å": {"r²SCAN": 0.588, "LDA": 0.586, "PBE0": 0.587, "ωB97M-V": 0.588, "Hartree–Fock": 0.588, "MP2": 0.588, "CCSD(T)": 0.588, "ZBL": 0.597, "Kr–C": 0.595, "Molière": 0.646}, "formulas'_errors_in_%_of_r²SCAN's_distance": {"ZBL": 1.6, "Kr–C": 1.3, "Molière": 10.0}, "of_the_methods_but_Hartree–Fock": {"spread_in_%_of_r²SCAN's_distance": 0.3, "against_ZBL": "all stop the atoms closer together"}}, {"energy_eV": 3000, "distance_Å": {"r²SCAN": 0.4082, "LDA": 0.4077, "PBE0": 0.4081, "ωB97M-V": 0.4082, "Hartree–Fock": 0.4084, "MP2": 0.4083, "CCSD(T)": 0.4083, "ZBL": 0.4133, "Kr–C": 0.413, "Molière": 0.4351}, "formulas'_errors_in_%_of_r²SCAN's_distance": {"ZBL": 1.3, "Kr–C": 1.2, "Molière": 6.6}, "of_the_methods_but_Hartree–Fock": {"spread_in_%_of_r²SCAN's_distance": 0.2, "against_ZBL": "all stop the atoms closer together"}}]}, "momentum_transfer_cross_section": {"about": "The classical scattering integral of 1 − cos θ over the impact area, at that energy in the centre-of-mass frame, by our own quadrature. A calculated curve counts only where it's positive, so the pair's attraction is left out. The nuclear stopping is the energy that the moving atom loses to one at rest, integrated over the impact area, and so is that area times half its loss in a head-on collision. It's for the elements' mean masses, and leaves out electronic stopping.", "values": [{"energy_eV": 100, "area_Å²": {"r²SCAN": 3.69, "LDA": 3.66, "PBE0": 3.69, "ωB97M-V": 3.7, "MP2": 3.66, "CCSD(T)": 3.69, "ZBL": 4.53, "Kr–C": 4.41, "Molière": 4.97}, "formulas'_errors_in_%_of_r²SCAN's_area": {"ZBL": 22.9, "Kr–C": 19.7, "Molière": 34.7}, "nuclear_stopping": {"Ni on Rb": {"energy_in_the_laboratory_eV": 169, "eV_Å²": {"r²SCAN": 300.0, "ZBL": 369.0}}, "Rb on Ni": {"energy_in_the_laboratory_eV": 246, "eV_Å²": {"r²SCAN": 437.0, "ZBL": 538.0}}}}, {"energy_eV": 300, "area_Å²": {"r²SCAN": 2.36, "LDA": 2.34, "PBE0": 2.35, "ωB97M-V": 2.36, "MP2": 2.35, "CCSD(T)": 2.35, "ZBL": 2.7, "Kr–C": 2.67, "Molière": 3.11}, "formulas'_errors_in_%_of_r²SCAN's_area": {"ZBL": 14.6, "Kr–C": 13.2, "Molière": 32.1}, "nuclear_stopping": {"Ni on Rb": {"energy_in_the_laboratory_eV": 506, "eV_Å²": {"r²SCAN": 575.0, "ZBL": 660.0}}, "Rb on Ni": {"energy_in_the_laboratory_eV": 737, "eV_Å²": {"r²SCAN": 838.0, "ZBL": 961.0}}}}, {"energy_eV": 1000, "area_Å²": {"r²SCAN": 1.34, "LDA": 1.34, "PBE0": 1.34, "ωB97M-V": 1.34, "MP2": 1.34, "CCSD(T)": 1.34, "ZBL": 1.41, "Kr–C": 1.4, "Molière": 1.66}, "formulas'_errors_in_%_of_r²SCAN's_area": {"ZBL": 4.9, "Kr–C": 4.1, "Molière": 23.6}, "nuclear_stopping": {"Ni on Rb": {"energy_in_the_laboratory_eV": 1687, "eV_Å²": {"r²SCAN": 1090.0, "ZBL": 1150.0}}, "Rb on Ni": {"energy_in_the_laboratory_eV": 2456, "eV_Å²": {"r²SCAN": 1590.0, "ZBL": 1670.0}}}}, {"energy_eV": 3000, "area_Å²": {"r²SCAN": 0.691, "LDA": 0.689, "PBE0": 0.691, "ωB97M-V": 0.691, "MP2": 0.692, "CCSD(T)": 0.692, "ZBL": 0.706, "Kr–C": 0.705, "Molière": 0.81}, "formulas'_errors_in_%_of_r²SCAN's_area": {"ZBL": 2.2, "Kr–C": 1.9, "Molière": 17.2}, "nuclear_stopping": {"Ni on Rb": {"energy_in_the_laboratory_eV": 5060, "eV_Å²": {"r²SCAN": 1690.0, "ZBL": 1730.0}}, "Rb on Ni": {"energy_in_the_laboratory_eV": 7369, "eV_Å²": {"r²SCAN": 2460.0, "ZBL": 2510.0}}}}]}, "electronic_states": {"about": "In r²SCAN. The screening is the energy as a share of the bare nuclei's repulsion. The spin is the excess of electrons with one spin over those with the other, or 2S. Where S² is well over S(S + 1), the determinant mixes several spin states, and its spin needn't be the true ground state's. Other methods' spins are given where their lowest configuration's differs. A dipole is positive if the second atom's end is. The next configuration's energy is over the lowest's, and is given only where one that was run lies within 1 eV. It has to differ in its numbers of σ, π, δ or φ electrons, or of doubly filled orbitals.", "values": [{"distance_Å": 0.25, "screening": 0.177, "electrons": "26 σ, 27 π, 12 δ", "spin": 1, "S²": 0.76, "highest_filled_level_eV": -2.51, "dipole_D": 6.5, "spin_in_other_methods": {"Hartree–Fock": 3}, "next_configuration_eV": 0.68, "starts_tried": 11}, {"distance_Å": 0.3, "screening": 0.139, "electrons": "28 σ, 25 π, 12 δ", "spin": 1, "S²": 0.76, "highest_filled_level_eV": -3.31, "dipole_D": 3.04, "starts_tried": 9}, {"distance_Å": 0.35, "screening": 0.108, "electrons": "28 σ, 25 π, 12 δ", "spin": 1, "S²": 0.76, "highest_filled_level_eV": -4.01, "dipole_D": 3.16, "next_configuration_eV": 0.91, "starts_tried": 17}, {"distance_Å": 0.4, "screening": 0.0851, "electrons": "27 σ, 26 π, 12 δ", "spin": 3, "S²": 3.76, "highest_filled_level_eV": -5.17, "dipole_D": 3.01, "spin_in_other_methods": {"LDA": 1, "ωB97M-V": 1, "CCSD(T)": 1}, "next_configuration_eV": 0.46, "starts_tried": 22}, {"distance_Å": 0.45, "screening": 0.0688, "electrons": "27 σ, 28 π, 10 δ", "spin": 3, "S²": 3.75, "highest_filled_level_eV": -5.05, "dipole_D": 3.58, "next_configuration_eV": 0.95, "starts_tried": 20}, {"distance_Å": 0.5, "screening": 0.0558, "electrons": "28 σ, 28 π, 9 δ", "spin": 1, "S²": 0.77, "highest_filled_level_eV": -3.68, "dipole_D": 1.59, "next_configuration_eV": 0.07, "starts_tried": 22}, {"distance_Å": 0.6, "screening": 0.0375, "electrons": "28 σ, 28 π, 9 δ", "spin": 1, "S²": 0.82, "highest_filled_level_eV": -2.45, "dipole_D": 0.86, "next_configuration_eV": 0.25, "starts_tried": 23}, {"distance_Å": 0.7, "screening": 0.0252, "electrons": "29 σ, 28 π, 8 δ", "spin": 1, "S²": 0.78, "highest_filled_level_eV": -2.69, "dipole_D": 0.64, "starts_tried": 12}, {"distance_Å": 0.8, "screening": 0.0161, "electrons": "29 σ, 28 π, 8 δ", "spin": 1, "S²": 0.76, "highest_filled_level_eV": -2.69, "dipole_D": 0.73, "starts_tried": 7}, {"distance_Å": 0.9, "screening": 0.0105, "electrons": "29 σ, 28 π, 8 δ", "spin": 1, "S²": 0.75, "highest_filled_level_eV": -2.83, "dipole_D": 1.92, "starts_tried": 6}, {"distance_Å": 1.0, "screening": 0.00703, "electrons": "29 σ, 28 π, 8 δ", "spin": 1, "S²": 0.75, "highest_filled_level_eV": -2.96, "dipole_D": 2.67, "starts_tried": 6}, {"distance_Å": 1.1, "screening": 0.00476, "electrons": "29 σ, 28 π, 8 δ", "spin": 1, "S²": 0.75, "highest_filled_level_eV": -3.02, "dipole_D": 3.16, "starts_tried": 6}, {"distance_Å": 1.2, "screening": 0.00321, "electrons": "29 σ, 28 π, 8 δ", "spin": 1, "S²": 0.75, "highest_filled_level_eV": -3.03, "dipole_D": 3.59, "starts_tried": 6}, {"distance_Å": 1.3, "screening": 0.00214, "electrons": "29 σ, 28 π, 8 δ", "spin": 1, "S²": 0.75, "highest_filled_level_eV": -3.01, "dipole_D": 3.99, "starts_tried": 6}, {"distance_Å": 1.4, "screening": 0.00139, "electrons": "29 σ, 28 π, 8 δ", "spin": 1, "S²": 0.75, "highest_filled_level_eV": -3.0, "dipole_D": 4.37, "starts_tried": 6}, {"distance_Å": 1.5, "screening": 0.000871, "electrons": "29 σ, 28 π, 8 δ", "spin": 1, "S²": 0.75, "highest_filled_level_eV": -2.99, "dipole_D": 4.71, "starts_tried": 8}, {"distance_Å": 1.6, "screening": 0.000526, "electrons": "29 σ, 28 π, 8 δ", "spin": 1, "S²": 0.76, "highest_filled_level_eV": -3.0, "dipole_D": 5.02, "starts_tried": 13}, {"distance_Å": 1.8, "screening": 0.000159, "electrons": "29 σ, 28 π, 8 δ", "spin": 1, "S²": 0.76, "highest_filled_level_eV": -3.11, "dipole_D": 5.52, "starts_tried": 13}, {"distance_Å": 2.0, "screening": 1.99e-05, "electrons": "29 σ, 28 π, 8 δ", "spin": 1, "S²": 0.76, "highest_filled_level_eV": -2.97, "dipole_D": 6.08, "next_configuration_eV": 0.51, "starts_tried": 14}, {"distance_Å": 2.2, "screening": -6.18e-05, "electrons": "30 σ, 28 π, 7 δ", "spin": 1, "S²": 0.76, "highest_filled_level_eV": -3.26, "dipole_D": 6.42, "next_configuration_eV": 0.09, "starts_tried": 17}, {"distance_Å": 2.4, "screening": -0.00016, "electrons": "30 σ, 28 π, 7 δ", "spin": 1, "S²": 0.77, "highest_filled_level_eV": -3.02, "dipole_D": 6.82, "spin_in_other_methods": {"Hartree–Fock": 3}, "next_configuration_eV": 0.24, "starts_tried": 17}]}, "convergence_with_the_basis": [{"distance_Å": 0.4, "r²SCAN_eV": {"double_zeta": 3215.6, "triple_zeta": 3173.2, "quadruple_zeta": 3171.0}, "triple_over_quadruple_in_%": 0.1}, {"distance_Å": 0.8, "r²SCAN_eV": {"double_zeta": 302.9, "triple_zeta": 300.7, "quadruple_zeta": 300.3}, "triple_over_quadruple_in_%": 0.1}, {"distance_Å": 1.3, "r²SCAN_eV": {"double_zeta": 24.87, "triple_zeta": 24.52, "quadruple_zeta": 24.41}, "triple_over_quadruple_in_%": 0.4}, {"distance_Å": 1.6, "r²SCAN_eV": {"double_zeta": 5.022, "triple_zeta": 4.903, "quadruple_zeta": 4.873}, "triple_over_quadruple_in_%": 0.6}], "against_VASP": {"about": "How close VASP's PAW files can come. These are other runs than those above: r²SCAN without spin and with Fermi smearing of 0.3 eV, for the pair and its atoms, so that both codes treat spin and occupations alike. The values are free energies. VASP had its PBE-made files, a cubic box of 11 Å and the stated cutoff. Its error is against PySCF with all electrons, and includes those of its frozen cores, its overlapping spheres, its cutoff and its box, and that of PySCF's basis. The box's reached 3.5% in tests with Cs, at 3 eV. VASP's error is given as a percentage only where the all-electron repulsion is over 3 eV. A null is a run that didn't converge or finish, as VASP's may not where its spheres overlap far.", "values": [{"distance_Å": 0.9, "all_electrons_eV": 174.3, "VASP_eV": {"Ni and Rb_pv at 400 eV": 174.2, "Ni_pv and Rb_sv at 400 eV": 234.3, "Ni_sv_GW and Rb_sv_GW at 900 eV": 212.3}, "error_in_%": {"Ni and Rb_pv at 400 eV": 0.0, "Ni_pv and Rb_sv at 400 eV": 34.5, "Ni_sv_GW and Rb_sv_GW at 900 eV": 21.8}}, {"distance_Å": 1.0, "all_electrons_eV": 104.7, "VASP_eV": {"Ni and Rb_pv at 400 eV": 119.0, "Ni_pv and Rb_sv at 400 eV": 151.6, "Ni_sv_GW and Rb_sv_GW at 900 eV": 133.9}, "error_in_%": {"Ni and Rb_pv at 400 eV": 13.6, "Ni_pv and Rb_sv at 400 eV": 44.7, "Ni_sv_GW and Rb_sv_GW at 900 eV": 27.8}}, {"distance_Å": 1.1, "all_electrons_eV": 64.38, "VASP_eV": {"Ni and Rb_pv at 400 eV": 81.03, "Ni_pv and Rb_sv at 400 eV": 98.32, "Ni_sv_GW and Rb_sv_GW at 900 eV": 80.78}, "error_in_%": {"Ni and Rb_pv at 400 eV": 25.9, "Ni_pv and Rb_sv at 400 eV": 52.7, "Ni_sv_GW and Rb_sv_GW at 900 eV": 25.5}}, {"distance_Å": 1.2, "all_electrons_eV": 39.81, "VASP_eV": {"Ni and Rb_pv at 400 eV": 54.68, "Ni_pv and Rb_sv at 400 eV": 61.29, "Ni_sv_GW and Rb_sv_GW at 900 eV": 46.78}, "error_in_%": {"Ni and Rb_pv at 400 eV": 37.3, "Ni_pv and Rb_sv at 400 eV": 53.9, "Ni_sv_GW and Rb_sv_GW at 900 eV": 17.5}}, {"distance_Å": 1.3, "all_electrons_eV": 24.41, "VASP_eV": {"Ni and Rb_pv at 400 eV": 36.18, "Ni_pv and Rb_sv at 400 eV": 36.41, "Ni_sv_GW and Rb_sv_GW at 900 eV": 26.49}, "error_in_%": {"Ni and Rb_pv at 400 eV": 48.3, "Ni_pv and Rb_sv at 400 eV": 49.2, "Ni_sv_GW and Rb_sv_GW at 900 eV": 8.6}}, {"distance_Å": 1.4, "all_electrons_eV": 14.66, "VASP_eV": {"Ni and Rb_pv at 400 eV": 23.26, "Ni_pv and Rb_sv at 400 eV": 20.81, "Ni_sv_GW and Rb_sv_GW at 900 eV": 14.91}, "error_in_%": {"Ni and Rb_pv at 400 eV": 58.6, "Ni_pv and Rb_sv at 400 eV": 41.9, "Ni_sv_GW and Rb_sv_GW at 900 eV": 1.7}}, {"distance_Å": 1.5, "all_electrons_eV": 8.547, "VASP_eV": {"Ni and Rb_pv at 400 eV": 14.43, "Ni_pv and Rb_sv at 400 eV": 11.56, "Ni_sv_GW and Rb_sv_GW at 900 eV": 8.376}, "error_in_%": {"Ni and Rb_pv at 400 eV": 68.8, "Ni_pv and Rb_sv at 400 eV": 35.3, "Ni_sv_GW and Rb_sv_GW at 900 eV": -2.0}}, {"distance_Å": 1.6, "all_electrons_eV": 4.775, "VASP_eV": {"Ni and Rb_pv at 400 eV": 8.602, "Ni_pv and Rb_sv at 400 eV": 6.281, "Ni_sv_GW and Rb_sv_GW at 900 eV": 4.643}, "error_in_%": {"Ni and Rb_pv at 400 eV": 80.1, "Ni_pv and Rb_sv at 400 eV": 31.5, "Ni_sv_GW and Rb_sv_GW at 900 eV": -2.8}}, {"distance_Å": 1.8, "all_electrons_eV": 1.147, "VASP_eV": {"Ni and Rb_pv at 400 eV": 2.663, "Ni_pv and Rb_sv at 400 eV": 1.635, "Ni_sv_GW and Rb_sv_GW at 900 eV": 1.174}}, {"distance_Å": 2.0, "all_electrons_eV": -0.147, "VASP_eV": {"Ni and Rb_pv at 400 eV": 0.507, "Ni_pv and Rb_sv at 400 eV": 0.07, "Ni_sv_GW and Rb_sv_GW at 900 eV": -0.082}}, {"distance_Å": 2.2, "all_electrons_eV": -0.729, "VASP_eV": {"Ni and Rb_pv at 400 eV": -0.389, "Ni_pv and Rb_sv at 400 eV": -0.61, "Ni_sv_GW and Rb_sv_GW at 900 eV": -0.663}}]}, "notes_on_the_results": {"doubts": ["The free Ni atom was run several times, for different pairs, and ended in determinants within 0.001 eV of each other, which differ in how its open shell is filled. Their highest filled levels run from -5.02 to -4.99 eV, so that level is unsure by 0.6%.", "At 1.8, 2 Å a coupled-cluster amplitude is over 0.25, so one determinant describes the pair poorly, and MP2 and CCSD(T) are less sure there.", "At 1.4, 1.5, 1.6 Å MP2 is over 1.5 eV and over 10% from CCSD(T), so its second order isn't enough there."]}, "run_times": ["a free atom's levels in PySCF, in r²SCAN and then Hartree–Fock, to choose its frozen core, 2 runs (1 atoms): 5 to 14 s each on 16 vCPUs (AMD EPYC).", "all-electron runs of a free atom in PySCF: a search of its configurations in r²SCAN, and then LDA, PBE0, ωB97M-V, Hartree–Fock, MP2 and CCSD(T), 2 runs (1 atoms): 30 to 80 s each on 16 vCPUs (AMD EPYC).", "all-electron runs of the pair at each distance in PySCF: a search of its configurations in r²SCAN, and then LDA, PBE0, ωB97M-V, Hartree–Fock, MP2 and CCSD(T) (2 atoms): 3,429 s on 32 vCPUs (AMD EPYC).", "a search of the pair's configurations, in all-electron Hartree–Fock in PySCF (2 atoms): 2,473 s on 16 vCPUs (Intel Xeon).", "all-electron runs of a free atom in PySCF, from each high-spin filling of its s and d orbitals: r²SCAN, LDA, PBE0, ωB97M-V, Hartree–Fock, MP2 and CCSD(T) (1 atoms): 100 s on 16 vCPUs (AMD EPYC).", "all-electron r²SCAN single points without spin in PySCF, of the pair and its atoms (2 atoms): 151 s on 16 vCPUs (AMD EPYC)."]}